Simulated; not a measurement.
{"formula": "Ni2RhZn", "space_group": "Cmmm", "property": "orbital make-up of the electronic states", "method": {"name": "r²SCAN, with Löwdin's projections of the states", "program": "our DFT code", "known_error": "In our tests on 61 crystals, our DFT code and VASP agreed within 0.05 eV on a centre and 1 point on a share nine times in ten, but another choice of orbitals often changes a share by 10 to 60% of itself, and typically moves a centre by 0.1 eV, or by 0.3 for an early metal's d and 0.7 for a metal's p."}, "notes": ["Our DFT code projects the states on free atoms' orbitals, made orthogonal by Löwdin's method, and our own script averages over energy, so counts and shares are approximate.", "A shell's centre is the mean energy of the middle 80% of its filled states, over all its element's atoms, and its marks are the means around their 10% and 90% points. Its count includes its share of the bonds, so a formally empty shell has one too.", "In our tests against measurement (in arXiv:1505.05245 and arXiv:2007.11150), r²SCAN put the d states of Zn and Cd 1.6 to 3.2 eV too high.", "Energies are from the Fermi level, and states are counted down to −12 eV, or −17 for Zn 3d. A shell may have gaps between its marks, so its centre is a mean and needn't be a level. Weight in a distant band can pull a mark far out, and the centre too.", "Densities of states are of both spins, and are converged to about 5%, except beside narrow peaks and in dips. Those at the Fermi level are averaged over about 0.1 eV, so beside a steep edge they take in its tail.", "The rest of the states lies in shells that aren't named, such as most elements' outer s, or in no orbital, as between the atoms. Most metals' empty p shells aren't projected on, so their neighbours' counts and shares take in part of that weight."], "caution": "The crystal's structure or ground state is in some doubt; see the notes after the results.", "values": {"filled_shells": {"Ni 3d": {"electrons_per_atom": 8.9, "centre_eV": -1.82, "lower_mark_eV": -3.8, "upper_mark_eV": -0.6}, "Rh 4d": {"electrons_per_atom": 8.4, "centre_eV": -2.97, "lower_mark_eV": -5.2, "upper_mark_eV": -0.6}, "Zn 3d": {"electrons_per_atom": 10.0, "centre_eV": -7.43, "lower_mark_eV": -7.8, "upper_mark_eV": -6.7}}, "states_at_the_fermi_level_per_eV_per_atom": 0.87, "mean_states_per_eV_per_atom_in_ranges_from_the_fermi_level": {"−1.5 to 0 eV": 1.74, "−0.3 to 0 eV": 0.94, "0 to 0.3 eV": 0.84, "0 to 1.5 eV": 0.55}, "shares_at_the_fermi_level_percent": {"Ni 3d": 55, "Rh 4d": 34, "the rest": 11}, "states_at_the_fermi_level_per_eV_per_atom_of_its_element": {"Ni 3d": 0.95, "Rh 4d": 1.18, "Zn 3d": 0.013}}, "structure": {"cell": {"a": 5.118, "b": 7.182, "c": 2.599}, "sites": [["Ni", "4e", 0.25, 0.25, 0], ["Rh", "2c", 0.5, 0, 0.5], ["Zn", "2d", 0, 0, 0.5]], "relaxed_in": "r²SCAN", "starting_structure": "a calculated one from the Alexandria database"}, "ground_state": {"method": "r²SCAN", "program": "our DFT code", "energy_above_hull_meV_per_atom": 98, "magnetic_order": "ferromagnetic", "kind_of_order_is_decided_in_this_method": false}, "notes_on_the_results": {"notes": ["Within 1.5 eV of the Fermi level the density of states, per eV and atom and averaged over about 0.1 eV, is highest (2.60) at −1.15 eV. It stays above half of that from −2.83 to −0.53 eV, which reaches beyond those 1.5 eV. Within 1.5 eV of the Fermi level it is lowest (0.33) at the upper end of that range.", "The remaining notes are on the crystal's structure and ground state.", "The magnetic order is undecided, since the lowest states are too close to rank with confidence. DFT often gives a metal weak moments that the real one lacks, so this one's may not be real."]}, "run_times": {"this_property": ["Our DFT code, r²SCAN single point with density of states, 2 runs (4 atoms, 6,400-point k-mesh for the density of states, spin-polarised): 17 s (1,134 k-points) and 57 s (3,549 k-points) on 16 vCPUs (AMD EPYC)."]}}